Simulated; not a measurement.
{"film": "amorphous InGaZnO₄", "defect": "one H in an oxygen vacancy", "method": "Plane-wave PAW DFT in VASP 6.6.1, with the potentials In_d, Ga_d_GW, Zn, O and H, at 450 eV, in a periodic amorphous cell of about 72 metal atoms, made self-consistent at the one k-point (¼, ¼, ¼). Each run begins with a rough one in PBEsol, which in a charged cell gives a BRMIX warning, as it starts from neutral atoms. Every run is a single point at a structure that r²SCAN relaxed in our DFT code, in a cell that a learned potential had quenched. A defect's structure is a minimum from a search about one site. It needn't be the lowest there, nor its charge the stable one. The cell has one defect for about 100 O, and a uniform background cancels any charge. Its O are matched to the perfect film's by the least movement, which also names any vacant site, and a distance from the defect is from the nearest of that site and its H. r²SCAN and LAK are meta-GGAs, and HSE06 is a screened hybrid. A quadrupole coupling, as NMR sees it, is C_Q = eQV_zz/h, where V_zz is the largest principal value in size of the electric field gradient at the nucleus, with the atoms at rest and no spin. η is that tensor's asymmetry, from 0 to 1, and near 1 the sign of C_Q means little. Q is 2.85783 for ²H, −25.58 for ¹⁷O, 772 for ¹¹⁵In, 107 for ⁷¹Ga and 122 for ⁶⁷Zn, in mb (Pyykkö, Mol. Phys. 116, 1328, 2018), the last good to 8%. The cores are frozen, so their polarisation is left out. The atoms described are any H, any hydroxyl's O, the nearest metal to any H on metal and, where electrons are trapped, the nearby metal or pair of metals whose spheres gain most s electrons in r²SCAN. Beside an H, those must also match the metals that hold the electrons in our DFT code. If that leaves no O or no metal, the most changed one is added, which is that within 4 Å whose 1s level the defect moves most, up or down. In, Ga and Zn count as bonded to O within 2.65, 2.35 and 2.5 Å, and to H within 2.45, 2.2 and 2.25, and H to O within 1.3.", "film's_making": "The film is modelled by 8 cubic, periodic and stoichiometric cells of 168 atoms, with no surface and no hydrogen of their own. A learned potential cooled each from a melt, at 10 K/ps from 1,900 to 700 K, at no pressure. r²SCAN relaxed the cells to zero pressure, though a cube keeps a shear stress of about 1 GPa, and aged them: it put a vacancy (neutral, and +2) or a proton at each O, or a hydride beside each metal atom, relaxed, undid that and relaxed again, and kept any form that was over 0.04 eV lower with no O–O or metal–metal bond. A wider search can still find lower ones. A sputtered or ALD film isn't made so, and its structure may differ.", "known_errors": "Against PySCF's r²SCAN with all electrons in 11 small molecules, the gradients at In, Ga and Zn were on average 10 to 12% too small with the usual potentials, and 2 to 4% with semicore ones, which free the next s and p shells. With either they were about 4% too small at O, and 3% too large at H. In four cells of amorphous InGaZnO₄, semicore potentials raised In's by 10%, Ga's by 9% and Zn's by 4%. No value here is corrected for that. In five defects' cells with the usual potentials, a cutoff of 600 eV or four k-points moved an element's in r²SCAN by under 1% on average. No larger cell was tried, and no second code has repeated a film.", "lab_check": "Against seven measured couplings of Zn, Ga and O in crystalline oxides and hydroxides, r²SCAN's median miss was 20%, which misses our bar of 15%, LAK's 20% and HSE06's 18%. r²SCAN's were 20 to 26% too small at three Ga, 43% at the one Zn, and up to 17% too large at three O. With semicore potentials, which we tried afterwards, its median miss was 18%. We found none at In or H, or in a film.", "series": "Quadrupole couplings: single H atoms in oxygen vacancies in amorphous InGaZnO₄", "cell": {"name": "cell 4, site 130", "atoms_with_no_defect": "In24 Ga24 Zn24 O96", "side_Å": 12.96, "film's_density_g/cm³": 5.84}, "charge": "−1", "hydrogen_is": "H on metal", "metals_about_the_vacant_site_in_the_perfect_film": "Ga2Zn", "atoms_within_4_Å_of_the_defect_or_described_below,_by_their_numbers_in_this_cell,_xyz_in_Å": "the vacant site: -0.25 0.05 0.70; H 167: 0.00 0.00 0.00; Zn 70: 1.64 0.52 0.01; Ga 29: -1.40 -0.92 -0.46; O 154: -2.52 -0.20 0.84; O 133: -0.82 -1.37 2.85; Ga 25: -2.02 0.15 2.68; O 118: 2.06 -0.10 2.09; O 107: 1.43 0.98 -2.07; O 120: -1.46 -0.48 -2.27; O 159: -0.90 -2.62 0.12; O 96: -0.58 1.52 3.08; O 143: 2.50 -1.29 -0.53; O 83: -1.56 2.68 0.44; Zn 59: -0.28 0.88 -2.94; Ga 47: 1.01 0.58 3.47; In 19: 1.15 -2.95 -0.16; Zn 57: -1.70 -2.78 1.88; O 165: 2.80 2.07 0.47; Zn 66: -0.90 3.25 2.10; O 151: 0.69 -2.74 -2.21; In 21: -3.47 1.77 0.50; Ga 38: 2.72 -1.80 2.45; O 91: -3.29 1.64 2.66; In 3: 3.04 -0.40 -2.53; Ga 45: -3.66 -1.18 4.01", "about_this_form": ["A wider search in r²SCAN has since found a lower form at this site and charge.", "In r²SCAN this form's highest filled level lies over the conduction edge or within 0.3 eV of it, so in a larger cell the band may take its electrons.", "Its H is bonded as at charge +1, and metals nearby trap the two further electrons. Except in Ga-rich films with no In, such forms nearly always lie over their site's form at +1 in HSE06, even with the Fermi level at the conduction edge."], "nuclei": [{"nucleus": "²H of atom 167", "is": "an H on metal", "neighbours_(and_how_many_O_each_metal_has)": "Zn at 1.72 Å (4 O), Ga at 1.74 Å (4 O); nearest O at 2.67 and 2.70 Å", "C_Q_MHz": {"r²SCAN": 0.079, "LAK": 0.081, "HSE06": 0.082}, "η": {"r²SCAN": 0.04, "LAK": 0.04, "HSE06": 0.04}}, {"nucleus": "¹⁷O of atom 133", "is": "the most changed O within 4 Å", "neighbours_(and_how_many_O_each_metal_has)": "Zn at 1.92 Å (4 O), Ga at 1.94 Å (4 O), Zn at 1.96 Å (4 O)", "from_the_defect_Å": 2.64, "in_the_perfect_film": "Ga at 1.93 Å (5 O), Ga at 1.96 Å (5 O), Zn at 1.99 Å (4 O), Zn at 2.13 Å (4 O)", "moved_from_there_Å": 1.15, "in_the_perfect_film_in_r²SCAN": {"C_Q_MHz": 2.8, "η": 0.44}, "C_Q_MHz": {"r²SCAN": -3.24, "LAK": -3.16, "HSE06": 3.77}, "η": {"r²SCAN": 0.97, "LAK": 0.95, "HSE06": 0.87}}, {"nucleus": "⁶⁷Zn of atom 70", "is": "the nearest metal to an H on metal", "neighbours": "O at 1.99, 2.08, 2.14 and 2.21 Å; H at 1.72 Å; nearest metal In at 3.05 Å", "from_the_defect_Å": 1.72, "in_the_perfect_film": "O at 1.95, 2.02, 2.13, 2.16 and 2.18 Å; nearest metal In at 3.16 Å", "moved_from_there_Å": 0.21, "in_the_perfect_film_in_r²SCAN": {"C_Q_MHz": -16.2, "η": 0.64}, "C_Q_MHz": {"r²SCAN": -13.7, "LAK": -14.0, "HSE06": -14.3}, "η": {"r²SCAN": 0.58, "LAK": 0.59, "HSE06": 0.55}}, {"nucleus": "⁷¹Ga of atom 45", "is": "a metal with a share of the trapped electrons", "neighbours": "O at 1.93, 1.94, 2.07 and 2.31 Å; nearest metal Ga at 2.49 Å", "from_the_defect_Å": 4.91, "in_the_perfect_film": "O at 1.90, 1.91, 1.93, 2.01 and 2.11 Å; nearest metal Zn at 2.97 Å", "moved_from_there_Å": 0.13, "s_electrons_gained_in_r²SCAN": 0.17, "in_the_perfect_film_in_r²SCAN": {"C_Q_MHz": -10.3, "η": 0.83}, "C_Q_MHz": {"r²SCAN": 16.6, "LAK": -18.3, "HSE06": -18.4}, "η": {"r²SCAN": 0.94, "LAK": 0.96, "HSE06": 0.95}}, {"nucleus": "⁷¹Ga of atom 25", "is": "a metal with a share of the trapped electrons", "neighbours": "O at 1.94, 1.94, 1.96 and 2.03 Å; nearest metal Ga at 2.49 Å", "from_the_defect_Å": 2.66, "in_the_perfect_film": "O at 1.93, 1.96, 1.96, 1.97 and 1.97 Å; nearest metal Ga at 2.91 Å", "moved_from_there_Å": 0.76, "s_electrons_gained_in_r²SCAN": 0.08, "in_the_perfect_film_in_r²SCAN": {"C_Q_MHz": 16.6, "η": 0.25}, "C_Q_MHz": {"r²SCAN": -16.8, "LAK": -15.9, "HSE06": -17.3}, "η": {"r²SCAN": 0.51, "LAK": 0.72, "HSE06": 0.63}}], "other_atoms_within_4_Å": {"columns": "the atom (and its neighbours), its distance from the defect in Å, C_Q in MHz in the perfect film in r²SCAN, the same here in r²SCAN, LAK and HSE06, and η here in r²SCAN", "rows": ["Ga 29 (4 O and 1 H, was 4 O) 1.74 14.6 16.8 17.0 17.8 0.60", "O 154 (InGa3) 2.30 2.05 -2.61 -2.49 -2.70 0.44", "O 118 (InGa2Zn) 2.69 3.16 3.15 2.98 3.25 0.48", "O 107 (InZn3) 2.70 -2.34 -2.53 -2.41 -2.62 0.30", "O 120 (In2GaZn) 2.74 -2.89 -2.45 -2.31 -2.55 0.76", "O 159 (InGaZn) 2.77 4.38 4.14 3.91 4.36 0.54", "O 96 (Ga2Zn2) 2.81 4.09 3.00 2.80 3.13 0.48", "O 143 (In2GaZn) 2.86 2.30 2.36 2.21 2.49 0.53", "O 83 (InGaZn) 2.95 4.00 3.69 3.35 3.87 0.53", "Zn 59 (4 O, was 3 O) 3.08 53.4 42.7 43.6 43.2 0.24", "Ga 47 (4 O) 3.08 16.3 -13.9 -13.9 -14.4 0.63", "In 19 (5 O) 3.17 107 143 141 151 0.24", "Zn 57 (4 O) 3.39 16.7 26.1 26.6 26.6 0.43", "O 165 (InGaZn) 3.51 5.10 5.25 4.79 5.54 0.71", "Zn 66 (4 O) 3.55 23.9 31.8 32.5 32.3 0.28", "O 151 (In3) 3.59 4.75 4.69 4.24 5.01 0.50", "In 21 (6 O) 3.66 230 -166 -163 -172 0.92", "Ga 38 (4 O) 3.91 -11.7 -11.7 -11.7 -12.4 0.18", "O 91 (In2Ga) 3.96 4.40 3.98 3.69 4.17 0.52", "In 3 (6 O) 3.98 153 155 152 163 0.52"]}, "run_times": ["r²SCAN ground state, with core levels and field gradients, in VASP, 2 runs (168 atoms): 550 to 1,881 s each on 16 vCPUs (Intel Xeon).", "LAK ground state, with core levels and field gradients, in VASP (168 atoms): 853 s on 16 vCPUs (AMD EPYC).", "HSE06 ground state, with core levels and field gradients, in VASP (168 atoms): 3,174 s on 16 vCPUs (AMD EPYC)."]}